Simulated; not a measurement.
{"formula": "FeO", "space_group": "R-3m", "property": "sound speeds, the Debye temperature, and rough estimates of the thermal conductivity", "method": {"name": "Christoffel's equation for sound, starting from the crystal as relaxed in LDA", "program": "dft", "run_in": "LDA", "by_quantity": ["Debye temperature, longitudinal speed of sound, transverse speed of sound: LDA, from the elastic constants"], "in_general": "The elastic constants, from strained cells in the ground state's own method, give the speeds and the Debye temperature. Cahill's model gives the conductivity of a glass, and Slack's formula a rough one for the crystal, with no scattering calculated and the anharmonicity guessed from Poisson's ratio. In our test on 51 measured crystals, with r²SCAN's elastic constants, Slack's was typically off by a factor of 2.6, either way. The ground state's own program gives the stresses. Our own scripts fit the elastic constants to them, and apply the published formulas.", "caveats": ["The ground state's runs didn't search the filling of the open d or f shell, so a state of lower energy, perhaps with a gap, may have been missed.", "Real wüstite lacks some of its Fe. This is ideal FeO, starting from the slightly rhombohedral cell that was measured at 10 K."]}, "structure": {"cell": {"a": 2.74, "c": 8.127}, "sites": [["Fe", "3a", 0, 0, 0], ["O", "3b", 0, 0, 0.5]], "relaxed_in": "LDA", "starting_structure": "a measured one from the Crystallography Open Database"}, "values": {"longitudinal_sound_speed_of_a_polycrystal_in_km/s": 6.92, "shear_sound_speed_of_a_polycrystal_in_km/s": 3.43, "Debye_mean_of_the_sound_speeds_in_km/s": 3.79, "highest_sound_speed_in_any_direction_in_km/s": 8.24, "lowest_sound_speed_in_any_direction_in_km/s": 2.76, "acoustic_impedance_of_a_polycrystal_in_MRayl": 46.9, "Debye_temperature_from_the_elastic_constants_in_K": 547, "least_lattice_thermal_conductivity_at_300_K_by_Cahill's_model_in_W/(m_K)": 1.4, "lattice_thermal_conductivity_at_300_K_by_Slack's_formula_in_W/(m_K)": null}, "notes_on_the_results": {"notes": ["Sound, from the elastic constants by the DFT code's LDA: in a polycrystal 6.92 km/s lengthwise and 3.43 in shear, from a bulk modulus of 218 GPa, a shear modulus of 79.7 GPa and a density of 6.78 g/cm³. Its acoustic impedance is 46.9 MRayl.", "The three waves' speeds in km/s are 6.55, 4.17 and 2.76 along a; 8.24, 3.54 and 3.54 along c. Over all directions they range from 2.76 to 8.24.", "Debye temperature: 547 K, from a mean speed of 3.79 km/s, which is over the single crystal's directions and weights the slowest waves most.", "Cahill's model gives 1.40 W/(m K) at 300 K for the conductivity that its lattice would have as a glass, which is roughly the least that it could have.", "In LDA it is a metal, whose electrons carry and scatter heat, so Slack's estimate is left out."]}, "run_times": {"this_calculation": ["LDA relaxation in a fixed cell for the elastic constants, 5 runs (4 atoms, 27×27×27 k-mesh, spin-polarised, 1 step): 58 to 72 s each on 16 vCPUs (Intel Xeon), summing to 5.6 min."]}}